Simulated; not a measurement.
{"fragment": "Ru(CO)2", "formula": "RuC2O2", "covered_by": "O*, 18 in the cell, or 16.7 a nm²", "face": "RuAl(100)", "about": "Part of a network of reactions for the thermal atomic layer deposition of RuAl on itself. The slab was cut from the crystal at rev-vdW-DF2's lattice (a = 2.993 Å), and is 8.8 Å thick, with its lowest 57% of atoms held and Al outermost. In rev-vdW-DF2 it had the lowest surface energy of 8 endings of 5 low-index faces that aren't polar, each in its smallest cell, at chemical potentials midway between those of the film's equilibria with its two neighbouring solids. In rev-vdW-DF2's tests of this slab with Cl, CO and an adatom, a finer k-mesh than the energies' moved an energy of adsorption by up to 0.02 eV (0.9%), a wider cell (where the site was the same) by 0.02 eV (0.9%), and more held layers by 0.02 eV (1.2%), where the percentages are of those energies' mean size.", "method": "Plane-wave PAW DFT in our DFT code. rev-vdW-DF2 made the structures and vibrations, from starts that learned potentials proposed, and r²SCAN+rVV10, optB88-vdW and RPBE are single points on those structures. optB88-vdW is close kin to rev-vdW-DF2, so their agreement shows little. RPBE has no dispersion, so it binds large fragments too weakly, to the slab and to each other. A star marks what is adsorbed. Energies are electronic, with no zero-point energy unless they say so. PET-MAD ran with D3 dispersion. The slab is Al48Ru36, with its lowest 48 atoms held, in a cell of 1.07 nm² by 27.5 Å, with a dipole correction. Its k-mesh is 2×2 shifted for structures and 3×3 for energies, which are extrapolated from a Gaussian smearing of 0.2 eV. Each energy had a search for lower electronic states. rev-vdW-DF2's also tested for a magnet, and the other methods have spin only where it found one. In a bond or a structure the slab's atoms are marked (s) and the layer's (l), and z is from the slab's highest atom under the layer alone. Atoms count as bonded within 1.22 times the sum of their covalent radii plus 0.1 Å, and hollows of different stacking aren't told apart. Wavenumbers are with the slab held still, so by the reduced mass the stretch of a bond to one of its atoms is too low, by up to about half where that atom is much the lighter. The layer is held still too, so the stretch of a heavy atom's bond to one of its light atoms can be several times too low. The layer's copies are spectators, and whatever the equation names is added to them. Every structure has that same count, which stay whole on the slab but are arranged anew, and its energy is taken against the layer alone, as its own search arranged it, which needn't be the lowest way. What is added can squeeze the spectators into the rest of a small cell, which can cost more than on a wide face at this coverage. Only a metal atom that is added, bare or in a complex, may bond to spectators, and not if one of its ligands is their like. Any other bond to one counts as another species, and so as another step. Whether such a layer would form, or last at a process's temperature, isn't tested here.", "the_layer_alone_in_rev-vdW-DF2": {"copies_by_their_bonds": {"O to 2 Al and 2 Ru": 6, "O to 2 Al": 6, "O to 3 Al and 1 Ru": 6}, "copies_under_a_slab_atom": 6, "it_rebuilds_the_face": "It moves atoms of the slab by up to about 1.1 Å."}, "known_errors": ["Against 9 binding energies of H, O and small molecules on Ru, Rh and Ir, derived from measurements, the mean absolute error was 0.33 eV (29% of the mean size) in rev-vdW-DF2, 0.49 (43%) in r²SCAN+rVV10, 0.33 (29%) in optB88-vdW and 0.29 (25%) in RPBE. In rev-vdW-DF2, all of them were too strong. RPBE's error is mostly that of NH₃ and two alkanes, which it binds too weakly or not at all. In rev-vdW-DF2, 7 differences between them of over 0.2 eV (0.61 on average) were 25% off, and 100% had the right sign. So rev-vdW-DF2 missed our pass mark (0.2 eV and 25%, with differences under 50% off and 85% right in sign). Trends between faces are barely tested. No measured case had a halogen, a precursor or a large ligand, or was on Mo or a compound.", "In all 26 whole reactions that were checked against tabulated enthalpies (of metal halides, carbonyls and RuO₄), all four methods put the way from the gaseous precursor to the film too far uphill, by a mean 1.6 to 1.9 eV a molecule (47% to 57% of the mean size). Their spread doesn't show this error, and how it's shared among the steps is unknown.", "That check is of clean faces. Among spectators only two values were checked, water's binding among O on Ru and CO's barrier to burning among O on Rh (with 0.44 of a layer, against the measured 0.5), and the mean absolute error was 0.18 eV (20% of the mean size) in rev-vdW-DF2, 0.33 (37%) in r²SCAN+rVV10, 0.18 (21%) in optB88-vdW and 0.27 (30%) in RPBE. These are too few for a pass.", "A lower arrangement may exist. A fragment that is no step's reactant has seldom had such a start.", "Of 161 random states and tops on covered faces, a search twice as long from another seed found one lower by over 0.1 eV for 29 (18%), by 1.12 eV at most, and only a higher one for 25. It found one for 1 of the 2 that had none.", "In 14 random cases with no spin in the narrower cells, VASP's r²SCAN+rVV10 gave the saddles' heights over their two ends within 0.008 eV of this program's on average (1.0% of their mean size), and 0.04 eV at worst."], "search": "The learned potential PET-MAD relaxed 124 starts, and then 144 changes to the lowest. Some were set aside, as two spectators came within bonding distance (54 starts); one of the slab's atoms left its site (35 starts); it bonded to a spectator (1 start). Another learned potential relaxed the lowest again. DFT relaxed 5 of the proposed structures.", "reaction": "Ru(solid) + 2 CH4(g) + 2 H2O(g) → Ru(CO)2* + 6 H2(g)", "its_energy_eV": {"covered": {"rev-vdW-DF2": 3.6, "r²SCAN+rVV10": 3.91, "optB88-vdW": 3.29, "RPBE": 4.28, "range": "0.99 eV, 26% of their mean size (0.62 eV without RPBE)", "signs": "agree"}, "clean": {"rev-vdW-DF2": 2.45, "r²SCAN+rVV10": 3.11, "optB88-vdW": 2.16, "RPBE": 2.64}}, "rise_from_the_clean_face_eV": {"rev-vdW-DF2": 1.15, "r²SCAN+rVV10": 0.8, "optB88-vdW": 1.13, "RPBE": 1.64, "range": "0.84 eV, 71% of their mean size (0.35 eV without RPBE)", "signs": "agree"}, "in_rev-vdW-DF2": {"bonded": "Ru to 4 Al; C to 1 Al; Ru to a spectator's O", "bonded_on_the_clean_face": "Ru to 4 Al and 1 Ru", "bonds_to_the_slab_Å": {"Ru1–Al(s)": [2.51, 2.63, 2.73, 3.05], "C4–Al(s)": [2.47]}, "own_bonds_Å": {"Ru1–C2": 1.9, "C2–O3": 1.15, "Ru1–C4": 1.87, "C4–O5": 1.16}, "bader_charge_e": -0.52, "bader_charges_e": {"Ru1": -0.15, "C2": 0.98, "O3": -1.07, "C4": 0.79, "O5": -1.07}, "work_function_eV": {"the_layer_alone": 6.42, "with_it": 5.9}, "wavenumbers_cm-1": "47 58 82 111 132 152 166 409 433 457 491 552 581 1967 2038", "to_the_nearest_spectators_Å": ["Ru1–O(l) 2.17", "C4–O(l) 3.03", "Ru1–O(l) 3.28"], "structure_Å": "Ru1 0.00 0.00 1.32; C2 0.50 -1.11 2.77; O3 0.80 -1.85 3.60; C4 -1.61 0.19 2.24; O5 -2.51 0.34 2.96; Al(s) -2.16 -0.73 0.01; Al(s) 0.39 -1.70 -0.49; Al(s) 1.60 0.81 -0.74; Al(s) -1.18 2.29 -0.32; O(l) 2.11 0.24 0.87; O(l) -3.85 -0.17 0.23; O(l) 2.13 -2.13 0.02"}, "doubts": ["Some of these results are doubtful; see the notes after them."], "notes_on_the_results": {"doubts": ["Ru(CO)2*, with the layer, moves an atom of the slab by about 1.48 Å, so it doesn't simply lie on the face as that was cut."]}, "run_times": ["a search for a fragment's layers with the learned potential PET-MAD (109 atoms): 3,048 s on 16 vCPUs (AMD EPYC).", "anneals by molecular dynamics, and relaxations with a learned potential, and not DFT (102 atoms): 70 s on one shared H100.", "relaxations with a learned potential, and not DFT, 2 runs (102 to 107 atoms): 1 to 2 s each on one shared H100.", "rev-vdW-DF2 relaxation of a slab in our DFT code, 7 runs (102 to 107 atoms): 47 to 409 s each on 16 vCPUs (AMD EPYC, Intel Xeon).", "rev-vdW-DF2 single point on a slab in our DFT code, with a search for lower electronic states, 6 runs (102 to 107 atoms): 36 to 901 s each on 16 vCPUs (AMD EPYC, Intel Xeon).", "a search for a fragment's poses with the learned potential PET-MAD (89 atoms): 590 s on 16 vCPUs (AMD EPYC).", "a search for a fragment's poses among spectators with the learned potential PET-MAD (107 atoms): 2,273 s on 16 vCPUs (Intel Xeon).", "r²SCAN+rVV10 single point on a slab in our DFT code, with a search for lower electronic states, 3 runs (102 to 107 atoms): 214 to 321 s each on 16 vCPUs (AMD EPYC, Intel Xeon).", "optB88-vdW single point on a slab in our DFT code, with a search for lower electronic states, 3 runs (102 to 107 atoms): 40 to 187 s each on 16 vCPUs (AMD EPYC, Intel Xeon).", "RPBE single point on a slab in our DFT code, with a search for lower electronic states, 3 runs (102 to 107 atoms): 57 to 94 s each on 16 vCPUs (AMD EPYC, Intel Xeon).", "rev-vdW-DF2 force constants of an adsorbate by finite differences in our DFT code (107 atoms): 381 s on 16 vCPUs (AMD EPYC)."]}